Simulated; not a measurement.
{"formula": "BiCuP2Se6", "space_group": "P-31c", "property": "one free layer's structure and bands, and the energy to peel it off the crystal", "method": {"name": "r²SCAN+rVV10, with HSE06 for the gap that is marked so", "program": "dft", "known_error": "In our tests its exfoliation energies lay within the wide scatter of measurements for three crystals and 35% under the one measurement for a fourth, the gaps of 11 monolayers were on average a fifth narrower than tunnelling spectra give on a substrate (which itself narrows them), and the ionisation energies of three dichalcogenides were within 0.15 eV of the usual values on a substrate, so that with the narrow gaps their affinities came out 0.4 to 0.6 eV too large, while wide-gap BN's ionisation energy was 1.5 eV too small. Those tests were all without HSE06."}, "notes": ["The layer's other figures leave out spin–orbit coupling.", "The shortest contact between the crystal's layers is Se–Se.", "The layer was relaxed with about 14 Å of vacuum between its images, keeping its symmetry, and wasn't tested for distortions or unstable vibrations. Its cell is converged to about 0.3% by its stress, with any steps made between relaxations in fixed cells.", "The space group and the ground state are the bulk crystal's, as are the sizes of the errors in the later notes, though their warnings about the method hold for the layer too.", "The remaining notes are on the crystal's structure and ground state.", "The ground state's band edges weren't searched for again with spin–orbit coupling, so its gap with that may be too wide. The ground state's two gaps alone don't show whether spin–orbit coupling has inverted the bands.", "r²SCAN+rVV10 puts Cu's and Ag's filled d levels too high, so such a compound's gap is typically 0.6 to 1.1 eV too narrow, and can close.", "With spin–orbit coupling a gap in r²SCAN+rVV10 is usually too narrow, unless the bands are inverted, so it needn't be nearer the real one than the gap without."], "caution": "Some of these results are doubtful; see the notes after them.", "values": {"exfoliation_energy_meV_per_Å2": 17.1, "exfoliation_energy_meV_per_atom": 63, "layer_band_gap_eV": 1.22, "layer_gap_is_direct": null, "layer_least_direct_gap_eV": 1.29, "layer_least_direct_gap_at": "Γ", "layer_band_gap_hse06_eV": 1.96, "layer_band_gap_with_spin_orbit_eV": 0.95, "layer_ionisation_energy_eV": 5.29, "layer_electron_affinity_eV": 4.07, "layer_magnetic_order": "none", "layer_thickness_between_outermost_nuclei_Å": 3.45, "layer_strain_when_freed_percent": 0.0, "layer_spacing_in_the_crystal_Å": 6.65, "shortest_contact_between_layers_Å": 3.8}, "structure": {"free_layer": {"layer_group_in_its_standard_setting": "p312", "cell": {"a": 6.539, "b": 6.539, "gamma": 120.0}, "columns": ["element", "x", "y", "height_Å"], "atoms": [["Bi", 0.6667, 0.3333, 0.0], ["Cu", 0.0, 0.0, 0.0], ["P", 0.3333, 0.6667, -1.131], ["P", 0.3333, 0.6667, 1.131], ["Se", 0.0303, 0.7035, -1.726], ["Se", 0.2965, 0.3268, -1.726], ["Se", 0.6732, 0.9697, -1.726], ["Se", 0.0303, 0.3268, 1.726], ["Se", 0.2965, 0.9697, 1.726], ["Se", 0.6732, 0.7035, 1.726]], "relaxed_in": "r²SCAN+rVV10"}, "bulk_crystal": {"cell": {"a": 6.539, "c": 13.308}, "sites": [["Bi", "2c", "1/3", "2/3", 0.25], ["Cu", "2a", 0, 0, 0.25], ["P", "4f", "1/3", "2/3", 0.6649], ["Se", "12i", 0.0299, 0.3261, 0.6203]], "relaxed_in": "r²SCAN+rVV10", "starting_structure": "a calculated one from the Materials Project"}}, "ground_state": {"method": "r²SCAN+rVV10", "program": "dft", "energy_above_hull_meV_per_atom": 18, "magnetic_order": "none"}, "notes_on_the_results": {"notes": ["The layer's gap comes out indirect, with its valence top at a point 0.4 of the way from Γ to K and its conduction bottom at Γ, but by under 0.1 eV, too little for the method to settle.", "In HSE06, by the DFT code, at the same positions and without spin–orbit coupling, the layer's gap is 1.96 eV, indirect by 0.13 eV. The crystal's gap in HSE06 is 1.69 eV.", "In the DFT code's r²SCAN+rVV10, the layer's gap is 0.95 eV with spin–orbit coupling and 1.22 eV without.", "The remaining notes are on the crystal's structure and ground state.", "Another structure of this formula, a measured one (COD 4327329) in space group R-3, lies 12 meV per atom below the crystal."]}, "run_times": {"this_property": ["r²SCAN+rVV10 single point, 4 runs: from 10 s (10 atoms, 25 k-points, cell with vacuum) to 17 s (20 atoms, 75 k-points) on 4 vCPUs (AMD EPYC), summing to 51 s.", "r²SCAN+rVV10 single point, 8 runs (20 atoms, 75 k-points): 12 to 21 s each on 16 vCPUs (AMD EPYC), summing to 2.5 min.", "r²SCAN+rVV10 relaxation in a fixed cell, 2 runs (10 atoms, 25 k-points, cell with vacuum): 9 s (4 steps) and 10 s (5 steps) on 16 vCPUs (AMD EPYC).", "r²SCAN+rVV10 single point with band energies, 2 runs (10 atoms, 16 k-points, bands at 18 k-points, cell with vacuum): 16 to 27 s each on 4 vCPUs (AMD EPYC).", "r²SCAN+rVV10 single point with band energies, 4 runs (10 atoms, 16 k-points, cell with vacuum): from 6 s (bands at 22 k-points) to 16 s (bands at 39 k-points) on 16 vCPUs (AMD EPYC), summing to 49 s.", "HSE06 single point with band energies (10 atoms, 32 k-points, bands at 3 k-points, cell with vacuum): 51 s on 32 vCPUs (AMD EPYC).", "HSE06 single point with band energies (20 atoms, 32 k-points, bands at 3 k-points): 77 s on 16 vCPUs (AMD EPYC).", "r²SCAN+rVV10+SOC single point with band energies, 2 runs (10 atoms, 12 k-points, cell with vacuum): 17 s (bands at 11 k-points) and 20 s (with a search for the band edges over many further k-points) on 16 vCPUs (AMD EPYC).", "Together these used 2.0 vCPU-hours."]}}